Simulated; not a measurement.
{"formula": "Pd5Au2", "space_group": "C2/c", "property": "plasma frequency and Fermi velocity", "method": {"name": "r²SCAN", "program": "The DFT code and BoltzTraP2 26.3.1", "known_error": "In our tests on 28 metals, its plasma frequencies missed the measured ones by 13% in the median and were mostly too high, most of all in the magnets Fe and FeSn, at 1.7 and 2.6 times the measured."}, "notes": ["BoltzTraP2 interpolated the bands from 16221 irreducible k-points. The sums over the Fermi surface are at 300 K, without spin–orbit coupling. The plasma frequency is Drude's, unscreened. All electrons are taken to have one mean free path λ, which isn't calculated. Correlations that make electrons heavier are left out.", "These are the figures of the magnetic order that is given, and can change much with that order."], "caution": "The crystal's structure or ground state is in some doubt; see the notes after the results.", "structure": {"cell": {"a": 12.549, "b": 4.837, "c": 7.258, "beta": 91.91}, "sites": [["Pd", "4e", 0, 0.1644, 0.25], ["Pd", "8f", 0.1452, 0.1657, 0.965], ["Pd", "8f", 0.2151, 0.3328, 0.3195], ["Au", "8f", 0.0731, 0.3323, 0.6061]], "relaxed_in": "r²SCAN", "starting_structure": "a calculated one from the Alexandria database"}, "values": {"plasma_frequency_eV": 4.3, "rms_fermi_velocity_1e5_m_per_s": 3.24, "resistivity_times_mean_free_path_1e-16_ohm_m2": 12.2, "lowest_plasma_frequency_eV": 4.0, "highest_plasma_frequency_eV": 4.49, "resistivity_times_mean_free_path_along_best_axis_1e-16_ohm_m2": 11.3, "resistivity_times_mean_free_path_along_worst_axis_1e-16_ohm_m2": 14.0, "spin_polarisation_of_current_percent": 45}, "ground_state": {"method": "r²SCAN", "program": "dft", "energy_above_hull_meV_per_atom": 39, "magnetic_order": "ferromagnetic"}, "notes_on_the_results": {"notes": ["The plasma frequency is 4.49 eV along [10−1], 4.40 at 29° from the normal to the ab plane and 4.00 along b, with a root mean square of 4.30.", "The resistivity times λ is 11.3 × 10⁻¹⁶ Ω m² at 24° from c, 11.7 at 4° from [101] and 14.0 along b, with a harmonic mean of 12.2.", "The mean plasma frequency is 3.66 eV for the majority spin and 2.26 eV for the minority spin, which add in squares. In these sums the two spins have 0.15 and 0.91 states per eV and atom, with root-mean-square velocities of 7.26 and 1.84 × 10⁵ m/s. With one relaxation time, the current's spin polarisation is 45%, in favour of the majority spin.", "The remaining notes are on the crystal's structure and ground state.", "DFT often gives a metal weak moments that the real one lacks, so this one's may not be real."]}, "run_times": {"this_property": ["r²SCAN single point with band energies, 93 runs (14 atoms, 400 k-points, spin-polarised): from 39 s to 2.6 min (both of those: bands at 312 k-points) on 16 vCPUs, summing to 2.3 h.", "BoltzTraP2, band interpolation and Boltzmann transport, 4 runs (14 atoms): from 13 s (27 bands, 112 irreducible k-points) to 66 s (28 bands, 1,990 irreducible k-points) on 4 vCPUs (AMD EPYC), summing to 2.2 min.", "BoltzTraP2, band interpolation and Boltzmann transport, 2 runs (14 atoms, 28 bands): 2.6 min (5,772 irreducible k-points) and 15 min (16,221 irreducible k-points) on 32 vCPUs.", "Together these used 46 vCPU-hours."]}}